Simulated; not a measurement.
{"title": "First ligand exchange, on β-Si₃N₄(0001) with 6.0 NH₂ and 6.0 NH per nm²: Pt(acac)₂ binds at N–H and loses acac as Hacac", "sort": "first ligand exchange", "process": "Steps of this sort occur in a precursor's half-cycle of atomic layer deposition. These molecules and this surface are one of many combinations that were calculated for comparison, and need not be a working process.", "equation": "N–H* + Pt(acac)₂ → N–Pt(acac)* + Hacac", "notation": "A star marks what is bound to the surface. acac is acetylacetonato.", "surface": "β-Si₃N₄(0001) with 6.0 NH₂ and 6.0 NH per nm²", "molecules": ["Pt(acac)₂, bis(acetylacetonato)platinum", "Hacac, acetylacetone (enol)"], "series": [{"series": "on several surfaces: Pt(acac)₂ binds at X–H and loses acac as Hacac", "what_changes": "the surface", "here": "β-Si₃N₄(0001) with 6.0 NH₂ and 6.0 NH per nm²"}, {"series": "on β-Si₃N₄(0001) with 6.0 NH₂ and 6.0 NH per nm²: M(acac)₂ binds at N–H and loses acac as Hacac", "what_changes": "the central atom M", "here": "Pt"}], "method": {"slab": "The slab was cut from the bulk crystal, with five atomic planes. Its lowest layers are held at the bulk's places, and their cut bonds are capped with H. Its top was annealed with the learned potential PET-MAD-S 1.6, and r²SCAN+rVV10 then chose among several forms. The cell has r²SCAN+rVV10's own lattice constants. The crystal's own narrow channels run straight through the slab, to its held back. For this record DFT relaxed all but the 60 held atoms of the slab's 159 (Si₄₅N₆₉H₄₅), in a periodic cell of 13.16 by 13.16 Å at 120° (1.50 nm²) that is 27.5 Å high. Any DFT that went into making the slab beforehand, as for its lattice constants, was done in our DFT code, another plane-wave PAW code.", "dft": "Plane-wave PAW DFT in VASP 6.6.1, with a cutoff of 500 eV, the Γ point alone, Gaussian smearing of 0.01 eV and a dipole correction. Each gas is one molecule in a box, at the same cutoff. The PAW datasets are VASP's C_GW_new, H_GW, N_GW_new, O_GW_new, Pt_sv_GW and Si, whose projectors are applied in real space on slabs. Structures were converged on r²SCAN+rVV10's own forces, to 0.03 eV/Å unless a doubt says otherwise, by our optimiser, in which a learned potential only chooses the next point. Each energy is then a single point from a fresh start, with its total moment held at a whole number. Where a closed shell on a slab had orbitals that polarise easily, or a narrow gap, a start with opposed moments was tried too, and a triplet if that won, if the gap was narrow or, in r²SCAN+rVV10, if one atom had filled and empty levels close together. A molecule with a small gap was tried at other total moments. Other methods began from r²SCAN+rVV10's moments, and on a slab kept an open shell's total. The lowest state is given, and that search can miss a lower one. The values in HSE06-D3(BJ), rev-vdW-DF2 and RPBE are such single points on r²SCAN+rVV10's structures, and not those methods' own minima or saddles. RPBE has no dispersion term, so can put a state that dispersion binds, as it does a large adsorbed molecule, far too high. Short launches in RPBE start each run, seed its spins, and print the charges of r²SCAN+rVV10's orbitals, which they then hold still. Their energies and forces, of which VASP can warn, aren't used.", "search": "Paths were searched with the potential PET-MAD (PET-MAD-S 1.6, learned from r²SCAN without spin), with D3(BJ) added. From 18 choices of reacting atoms it relaxed 224 poses with the bonds half made, tried to climb from 35 of them to saddles, and drove the bonds from 20 other starts, and found 19 paths, repeats included. The choices were of these sorts: at an NH₂ bonded to one Si, with that group's own hydrogen; at an NH bonded to two Si, with that group's own hydrogen; at an NH₂ bonded to one Si, with the proton of a neighbour, an NH bonded to two Si; at an NH bonded to two Si, with the proton of a neighbour, an NH₂ bonded to one Si; at an NH bonded to two Si, with that group's own hydrogen, from a start that also touches an NH₂ bonded to one Si; at an NH₂ bonded to one Si, with that group's own hydrogen, from a start that also touches an NH bonded to two Si; at an NH₂ bonded to one Si, with that group's own hydrogen, from a start that also touches an NH₂ bonded to one Si. A second learned potential made 188 further searches for saddles and relaxed 200 poses of the adsorbed gas. 9 of the lowest paths were then tried in DFT. A path, or another reaction altogether, may exist."}, "known_errors": ["This sort of step missed our check against measurements. Against 4 measured apparent activation energies, of silanes with silica's OH and of water with Al–CH₃, with zero-point terms added, r²SCAN+rVV10 was off by 0.27 eV on average (31% of their mean size), and too low in 2. On the same structures the error was 0.26 eV (30%) in HSE06-D3(BJ), 0.28 eV (33%) in rev-vdW-DF2, 0.48 eV (56%) in RPBE. Of 5 differences over 0.3 eV between those cases, r²SCAN+rVV10 had the right sign in 3, and was off by 0.45 eV (55%) on average. One reference was measured in supercritical CO₂, and one is our slope through two measured rates. No barrier of a metal precursor, or on a nitride, was checked. As a rough test of energies, one molecule's ligand exchanges in r²SCAN+rVV10 released this share of a whole cycle's measured heat, which includes the film's condensation: 72% for Al₂O₃. These checks, and any counts of repeated searches, are from calculations in our DFT code, another code. On our DFT code's structures for 81 cases, VASP's barriers and energies differed from that code's by a mean 0.016 eV in r²SCAN+rVV10 (1.4% of their mean size), by 0.009 eV or less in HSE06-D3(BJ) and RPBE (under 1%), and by 0.031 eV in rev-vdW-DF2 (3%). In the 38 quickest of 64 cases that were repeated whole, r²SCAN+rVV10's values differed by a median 0.013 eV (1%). But three of those searches ended with another path or site, and had values up to fourfold, or 1.5 eV, apart.", "In 97 random steps of this kind, searched with one potential, a second search with twice the tries found a path more than 0.1 eV lower, or one with no barrier, in 16, where barriers averaged 0.9 eV. Three slower ones hadn't ended, and neither search can find a mechanism that wasn't among its routes.", "In our DFT code, a finer k-mesh moved barriers and reaction energies by under 0.01 eV on average (under 1%), and by 0.17 eV at most.", "Energies are electronic ones, extrapolated to no smearing, with no zero-point, thermal or entropy terms and no spin–orbit coupling. They hold for this slab and coverage, and the slab's size wasn't varied for this case."], "doubts": ["Some of these results are doubtful; see the notes after them."], "reacting_bonds": {"where_the_product's_search_began": "at an NH bonded to two Si, with that group's own hydrogen, from a start that also touches an NH₂ bonded to one Si", "bonds_to_form": ["H125–O163", "Pt160–N101"], "bonds_to_break": ["N101–H125"], "pairs_that_the_search_drew_together": ["Pt160–N153"], "bonds_free_to_break_or_stay": ["Pt160–O163", "Pt160–O167"]}, "outcome": "No path for this step was found, so the barrier is unknown. One search ended thus: “The search hadn't ended after 449 DFT calculations.” The product is the lowest that a separate search with the potential found, relaxed by DFT.", "values": [{"quantity": "barrier", "definition": "No path was found.", "eV": null}, {"quantity": "adsorption energy", "definition": "The energy of the adsorbed complex less that of the reactants apart. It's negative where the gas binds, before it reacts. Only places near the reacting sites were searched.", "eV": {"r²SCAN+rVV10": -1.09, "HSE06-D3(BJ)": -1.17, "rev-vdW-DF2": -0.96, "RPBE": 0.44}, "agreement": "The slab's 3 methods with dispersion agree on the sign, and span 0.21 eV, or 19% of r²SCAN+rVV10's value. RPBE, without dispersion, has the opposite sign to r²SCAN+rVV10."}, {"quantity": "reaction energy", "definition": "The energy of the products apart less that of the reactants apart. It's negative where the step releases energy.", "eV": {"r²SCAN+rVV10": -0.15, "HSE06-D3(BJ)": -0.51, "rev-vdW-DF2": -0.2, "RPBE": 0.57}, "agreement": "The slab's 3 methods with dispersion agree on the sign, and span 0.36 eV, or 240% of r²SCAN+rVV10's value. RPBE, without dispersion, has the opposite sign to r²SCAN+rVV10."}], "notes": ["HSE06-D3(BJ)'s exact exchange is on VASP's coarser grid (PRECFOCK = Fast). "], "states": {"about": "All of these are r²SCAN+rVV10's, unless a key names another method. An atom's number is its place in the cell, and a bonded neighbour is any atom within about 1.3 times the sum of the covalent radii, which at a saddle can be a mere contact. Energies count from the surface before the step, with any arriving gas far away. Stiff vibrations are the harmonic ones above 1300 cm⁻¹, of the atoms around the reacting bonds alone. A slab's gap and edges are those of the whole thin slab at its k-points, surface states and underside included, so they aren't the material's own. Where a molecule has no bound empty level, its LUMO is a state of its box. The dipole is the whole cell's, and is positive where its positive end is on top. Bader's charges are from VASP's smooth valence density, in basins that critic2 found, and in tests lay up to 0.23 e from those of our DFT code (about 6% of Si's, and 10% of H's). Bader's charges are left out where their basins were doubtful, and on a slab with covalent bonds between like atoms, where their signs can mislead. Hirshfeld's are on another scale, and are usually several times smaller. ", "in_order": [{"state": "the surface before the step", "is": "a minimum", "lengths_Å": {"N101–H125": 1.02}, "stiff_vibrations_per_cm": [1528, 3391, 3498, 3598], "bonded_neighbours_Å": {"N101": "H125 1.02, Si65 1.71, Si89 1.71", "H125": "N101 1.02", "N153": "H159 1.01, H156 1.01, Si93 1.73"}, "bader_charges_e": {"N101": -2.02, "H125": 0.46, "N153": -1.67}, "hirshfeld_charges_e": {"N101": -0.32, "H125": 0.09, "N153": -0.29}, "gap_eV": {"r²SCAN+rVV10": 3.7, "HSE06-D3(BJ)": 4.14}, "band_edges_from_the_vacuum_eV": {"r²SCAN+rVV10": {"highest_filled": -4.24, "lowest_empty": -0.54}, "HSE06-D3(BJ)": {"highest_filled": -4.87, "lowest_empty": -0.73}}, "dipole_e_Å": 0.75}, {"state": "the arriving gas", "is": "a molecule of PtC₁₀H₁₄O₄", "lengths_Å": {"Pt160–O163": 1.98, "Pt160–O167": 1.98}, "stiff_vibrations_per_cm": [1432, 1530], "bonded_neighbours_Å": {"Pt160": "O163 1.98, O177 1.98, O181 1.98, O167 1.98", "O163": "C162 1.28, Pt160 1.98", "O167": "C165 1.28, Pt160 1.98"}, "hirshfeld_charges_e": {"O163": -0.21, "O167": -0.21}, "homo_lumo_gap_eV": {"r²SCAN+rVV10": 2.82, "HSE06-D3(BJ)": 3.85}}, {"state": "the adsorbed complex", "is": "a minimum off the path, the lowest that was found with the gas whole, which may lie at another site", "energy_eV": -1.09, "lengths_Å": {"Pt160–O163": 1.99, "Pt160–O167": 1.98, "Pt160–H137": 2.69, "Pt160–H155": 2.79}, "stiff_vibrations_per_cm": [1416, 1518, 1525, 3376, 3479, 3579], "bonded_neighbours_Å": {"H137": "N134 1.02", "H155": "N152 1.01", "Pt160": "O167 1.98, O181 1.98, O177 1.99, O163 1.99", "O163": "C162 1.28, Pt160 1.99", "O167": "C165 1.28, Pt160 1.98"}, "hirshfeld_charges_e": {"H137": 0.06, "H155": 0.06, "O163": -0.2, "O167": -0.2}, "gap_eV": {"r²SCAN+rVV10": 2.07, "HSE06-D3(BJ)": 3.03}, "dipole_e_Å": 0.64}, {"state": "the surface after the step", "is": "a minimum", "lengths_Å": {"Pt160–N101": 1.98, "Pt160–N153": 2.09}, "stiff_vibrations_per_cm": [1599, 3089, 3431], "bonded_neighbours_Å": {"N101": "Si89 1.68, Si65 1.68, Pt160 1.98", "N153": "H159 1.02, H156 1.04, Si93 1.83, Pt160 2.09", "Pt160": "N101 1.98, N153 2.09, N134 2.12, O177 2.06"}, "hirshfeld_charges_e": {"N101": -0.38, "N153": -0.22}, "gap_eV": {"r²SCAN+rVV10": 2.57, "HSE06-D3(BJ)": 3.61}, "band_edges_from_the_vacuum_eV": {"r²SCAN+rVV10": {"highest_filled": -4.06, "lowest_empty": -1.49}, "HSE06-D3(BJ)": {"highest_filled": -4.72, "lowest_empty": -1.1}}, "dipole_e_Å": 0.55, "other_bonds_since_the_reactants": "N134–Pt160 formed, and Pt160–O181 parted"}, {"state": "the leaving gas", "is": "a molecule of C₅H₈O₂", "lengths_Å": {"H125–O163": 1.03}, "stiff_vibrations_per_cm": [1336, 1552, 1631, 2592], "bonded_neighbours_Å": {"H125": "O163 1.03", "O163": "H125 1.03, C162 1.32", "O167": "C165 1.25"}, "hirshfeld_charges_e": {"H125": 0.11, "O163": -0.17, "O167": -0.23}, "homo_lumo_gap_eV": {"r²SCAN+rVV10": 4.07, "HSE06-D3(BJ)": 4.94}}]}, "structures": {"about": "Positions in Å of the reacting groups and the atoms that hold them, with the vacuum along +z. The slab is periodic in its plane, so two bonded atoms may be printed a cell apart. The minima and saddles are r²SCAN+rVV10's.", "the surface before the step": "Si65 5.07 9.18 11.56; Si89 3.90 11.62 13.02; Si93 7.72 8.96 13.02; N101 4.56 10.05 12.94; H125 4.14 9.41 13.62; N134 2.10 8.97 14.42; N153 6.72 8.89 14.42; H156 7.22 8.68 15.28; H159 6.05 9.63 14.55", "the surface after the step": "Si65 5.05 9.20 11.53; Si89 3.93 11.64 13.01; Si93 7.67 8.94 12.98; N101 4.57 10.10 12.87; N134 2.37 8.96 14.38; N153 6.58 9.00 14.45; H156 6.89 8.31 15.15; H159 6.73 9.92 14.87; Pt160 4.49 8.91 14.46; C175 3.59 8.63 17.82; C176 4.77 7.89 17.25; O177 4.73 7.57 16.01; C178 5.84 7.55 18.07; C179 7.12 7.10 17.61; C180 8.09 6.65 18.68; O181 7.50 7.09 16.42; H182 2.66 8.13 17.53; H183 3.63 8.73 18.91; H184 3.57 9.64 17.38; H185 5.72 7.68 19.14; H186 8.36 7.50 19.32; H187 9.00 6.26 18.22; H188 7.64 5.90 19.33"}, "notes_on_the_results": {"doubts": ["In the lowest product the remaining chelate has opened, and the metal is bonded to three N atoms."]}, "run_times": ["search for the step's paths with the learned potential PET-MAD and D3(BJ) (188 atoms): 8,747 s on 16 vCPUs (Intel Xeon).", "first guesses at the step's saddles with the learned potential PET-MAD and D3(BJ) (188 atoms): 938 s on 16 vCPUs (AMD EPYC).", "searches for saddles and their ends with a learned potential, and not DFT, 3 runs (188 atoms): 43 to 703 s each on one shared H100.", "turning groups about their bonds, with no energies: 4 s on 4 vCPUs (AMD EPYC).", "relaxations with a learned potential, and not DFT, 2 runs (173 to 188 atoms): 43 to 63 s each on one shared H100.", "checks of the proposed structures with the learned potential PET-MAD and D3(BJ), 2 runs (188 atoms): 113 to 2,298 s each on 8 vCPUs (AMD EPYC, Intel Xeon).", "r²SCAN+rVV10 relaxation in VASP, with the learned potential PET-MAD choosing the steps, 9 runs (159 to 188 atoms): 469 to 1,218 s each on 32 vCPUs (AMD EPYC, Intel Xeon).", "r²SCAN+rVV10 single point in VASP, after a rough start in RPBE, 9 runs (159 to 188 atoms): 366 to 1,718 s each on 32 vCPUs (AMD EPYC, Intel Xeon).", "r²SCAN+rVV10 relaxation of a molecule in VASP, with the learned potential PET-MAD choosing the steps, 6 runs (15 to 29 atoms): 277 to 3,728 s each on 8 vCPUs (AMD EPYC).", "r²SCAN+rVV10 single point of a molecule in VASP, after a rough start in RPBE, 3 runs (15 to 29 atoms): 192 to 1,088 s each on 8 vCPUs (AMD EPYC).", "r²SCAN+rVV10 search for saddles and their ends in VASP, with the learned potential PET-MAD choosing the steps (188 atoms): 86,558 s on 32 vCPUs (Intel Xeon).", "search for the lowest product with the learned potential PET-MAD and D3(BJ) (188 atoms): 826 s on 16 vCPUs (AMD EPYC).", "rev-vdW-DF2 single point of a molecule in VASP, after a rough start in RPBE, 2 runs (15 to 29 atoms): 315 to 1,937 s each on 8 vCPUs (AMD EPYC).", "RPBE single point of a molecule in VASP, after a rough start in RPBE, 2 runs (15 to 29 atoms): 283 to 640 s each on 8 vCPUs (Intel Xeon).", "HSE06-D3(BJ) single point of a molecule in VASP, after a rough start in RPBE, 2 runs (15 to 29 atoms): 57 to 3,852 s each on 8 vCPUs (AMD EPYC).", "rev-vdW-DF2 single point in VASP, after a rough start in RPBE, 3 runs (159 to 188 atoms): 268 to 1,006 s each on 16 vCPUs (AMD EPYC).", "RPBE single point in VASP, after a rough start in RPBE, 3 runs (159 to 188 atoms): 294 to 682 s each on 16 vCPUs (AMD EPYC, Intel Xeon).", "HSE06-D3(BJ) single point in VASP, after a rough start in RPBE, 3 runs (159 to 188 atoms): 507 to 677 s each on 32 vCPUs (AMD EPYC).", "r²SCAN+rVV10 force constants by finite differences in VASP, 3 runs (159 to 188 atoms): 4,874 to 8,952 s each on 32 vCPUs (AMD EPYC, Intel Xeon).", "r²SCAN+rVV10 force constants by finite differences in VASP, 2 runs (15 to 29 atoms): 4,768 to 4,945 s each on 8 vCPUs (AMD EPYC, Intel Xeon)."]}